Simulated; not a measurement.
{"formula": "BaZnSn2F8", "space_group": "P-1", "property": "electric field gradients and quadrupole couplings", "method": {"name": "r²SCAN+rVV10", "program": "dft", "known_error": "In our tests on 74 crystals, 83 quadrupole couplings of various elements lay typically 10% from the measured ones, and within 25% four times in five, though small ones can be far off."}, "notes": ["The gradients are for atoms at rest. Vzz is the tensor's principal value of largest size. A coupling is the size of eQVzz/h, for the isotope's tabulated quadrupole moment Q (Stone, IAEA, INDC(NDS)-0833, 2021). A site's number counts its element's sites in the structure's order.", "Spin–orbit coupling is left out, which can move the gradients at and beside Sn. In our tests it moved some heavy elements' by next to nothing, and Bi's in Bi₂Se₃ by over half.", "The remaining notes are on the crystal's structure and ground state.", "The gap of a halide in r²SCAN+rVV10 is typically 25 to 35% too narrow, by our tests."], "caution": "Some of these results are doubtful; see the notes after them.", "structure": {"cell": {"a": 4.446, "b": 6.038, "c": 7.099, "alpha": 93.69, "beta": 75.26, "gamma": 91.35}, "sites": [["Ba", "1a", 0, 0, 0], ["Zn", "1b", 0, 0, 0.5], ["Sn", "2i", 0.3939, 0.5768, 0.2871], ["F", "2i", 0.0586, 0.766, 0.6608], ["F", "2i", 0.0573, 0.2865, 0.7211], ["F", "2i", 0.4212, 0.9409, 0.3227], ["F", "2i", 0.4898, 0.2873, 1.0001]], "relaxed_in": "r²SCAN+rVV10", "starting_structure": "a calculated one from the Alexandria database"}, "values": {"sites": {"Ba": {"Vzz_1e21_V_per_m2": 7.77, "asymmetry": 0.81, "isotope": "137Ba", "quadrupole_coupling_size_MHz": 44.4, "highest_NQR_line_MHz": 24.5}, "Zn": {"Vzz_1e21_V_per_m2": 11.3, "asymmetry": 0.33, "Vzz_axis": "at 89° to its shortest bond (to F)", "isotope": "67Zn", "quadrupole_coupling_size_MHz": 33.4, "highest_NQR_line_MHz": 9.81}, "Sn": {"Vzz_1e21_V_per_m2": -19.3, "asymmetry": 0.06}, "F1": {"Vzz_1e21_V_per_m2": 6.48, "asymmetry": 0.47}, "F2": {"Vzz_1e21_V_per_m2": -4.37, "asymmetry": 0.88}, "F3": {"Vzz_1e21_V_per_m2": -6.48, "asymmetry": 0.42}, "F4": {"Vzz_1e21_V_per_m2": 4.85, "asymmetry": 0.27}}}, "ground_state": {"method": "r²SCAN+rVV10", "program": "dft", "energy_above_hull_meV_per_atom": 74, "magnetic_order": "none"}, "notes_on_the_results": {"notes": ["Where the asymmetry is near 1, Vzz's sign and axis say little.", "The remaining notes are on the crystal's structure and ground state.", "The crystal's relaxation moved far from the starting structure."]}, "run_times": {"this_property": ["r²SCAN+rVV10 single point with electric field gradients (12 atoms, 224 k-points): 12 s on 16 vCPUs (AMD EPYC)."]}}